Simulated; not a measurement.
{"formula": "Cs2Mn3S4", "space_group": "Ibam", "property": "electronic permittivity and Born charges", "method": {"name": "HSE06 perturbation theory, with the ions held, on the structure from r²SCAN+rVV10, in its magnetic order", "program": "dft", "known_error": "In our tests of HSE06 on 15 magnetic insulators, beside four in which it gave no value or didn't finish, the electronic permittivity was typically 6% from the measured one, and no crystal's mean error was much over 10%, except in two compounds of Eu, whose values were 20 and 51% too high."}, "notes": ["The indices and the reflectance, at normal incidence, hold well below the gap and above the vibrations, and the polarisability is by Clausius and Mossotti's relation. A single permittivity is a mean over directions, and the single index and the reflectance follow from the mean electronic permittivity. The principal indices are listed lowest first, and the birefringence is their spread.", "Tensors have x along a and y in the plane of a and b, and a Born tensor is that of the atom at its site's listed position, with a row for each direction of the field. An element's sites are numbered in the structure's order.", "The structure's stability wasn't tested in HSE06.", "The remaining notes are on the crystal's structure and ground state.", "Without a U, the gap in r²SCAN+rVV10 of a compound with moments on an open d shell can be several times too narrow.", "r²SCAN+rVV10 can choose the wrong magnetic order, or give one to a crystal that really has none."], "caution": "The crystal's structure or ground state is in some doubt; see the notes after the results.", "values": {"electronic_permittivity": 4.3, "refractive_index": 2.07, "principal_refractive_indices": [1.987, 2.108, 2.12], "birefringence": 0.133, "reflectance_below_the_gap": 0.122, "electronic_polarisability_Å3_per_formula_unit": 29.0, "electronic_permittivity_tensor": [[4.5, 0, 0], [0, 4.44, 0], [0, 0, 3.95]], "born_charges_e": [{"site": "Cs", "mean": 1.43, "tensor": [[1.28, 0.11, 0], [0.03, 1.29, 0], [0, 0, 1.73]]}, {"site": "Mn1", "mean": 1.65, "tensor": [[1.53, 0, 0], [0, 2.44, 0], [0, 0, 0.99]]}, {"site": "Mn2", "mean": 1.47, "tensor": [[1.96, 0, 0.31], [0, 1.46, 0], [0.04, 0, 0.98]]}, {"site": "S", "mean": -1.86, "tensor": [[-2.0, -0.33, 0.15], [-0.35, -1.98, -0.24], [0.18, -0.22, -1.61]]}]}, "structure": {"cell": {"a": 5.802, "b": 11.371, "c": 14.058}, "sites": [["Cs", "8j", 0.2331, 0.3797, 0], ["Mn", "4a", 0, 0, 0.25], ["Mn", "8g", 0, 0.262, 0.25], ["S", "16k", 0.2263, 0.1329, 0.1543]], "relaxed_in": "r²SCAN+rVV10", "starting_structure": "a measured one from the Crystallography Open Database"}, "ground_state": {"method": "r²SCAN+rVV10", "program": "dft", "energy_above_hull_meV_per_atom": 0, "magnetic_order": "antiferromagnetic"}, "notes_on_the_results": {"notes": ["The remaining notes are on the crystal's structure and ground state.", "Only estimates put some other structures of this formula higher, so one may still be lower. They rest partly on a stored DFT result in the DFT code's r²SCAN, shifted by a fit to the scale of the DFT code's r²SCAN+rVV10, and partly on a structure that a learned potential relaxed, and DFT didn't."]}, "run_times": {"this_property": ["HSE06 single point (18 atoms, 12 k-points, spin-polarised): 52 s on 16 vCPUs (AMD EPYC).", "HSE06 DFPT permittivity and Born charges with their ground state (18 atoms, 12 k-points, further k-points of its own for the field's response, spin-polarised): 4.4 min on 32 vCPUs (AMD EPYC).", "Together these used 2.6 vCPU-hours."]}}